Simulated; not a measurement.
{"formula": "CdIn2Te4", "space_group": "I-4", "property": "a U for most anions' p and metals' d shells, and the gap", "method": {"name": "ACBN0, starting from the crystal as relaxed in r²SCAN+rVV10", "program": "Octopus 16.4; Quantum ESPRESSO 7.5", "run_in": "PBEsol+U by ACBN0", "as_run": ["Octopus calculated a U, less its J, for each shell below, from its own orbitals and occupations by ACBN0, self-consistently in PBEsol, without spin or spin–orbit coupling and with no atom moved."], "by_quantity": ["band gap: PBEsol with ACBN0's U's"], "in_general": "ACBN0 gives most anions' p shells and most metals' filled or filling d shells a U, from their Hartree–Fock energy, self-consistently in PBEsol without spin–orbit coupling. Its orbitals aren't orthogonalised, which can change gaps by 1 eV. A magnet starts from its ground state's order, and its orbitals' states aren't searched. On 67 crystals, four magnetic, our tests missed measured gaps by 0.5 eV on average, and by up to 2.4. Octopus calculates the U's and the bands, and Quantum ESPRESSO checks the gap with the same U's. Our own scripts read the gaps from them."}, "notes": ["Octopus calculated a U, less its J, for each shell below, from its own orbitals and occupations by ACBN0, self-consistently in PBEsol, without spin or spin–orbit coupling and with no atom moved.", "The band edges were sought on the k-mesh, and at the ground state's own edges and nearest valleys."], "values": {"band_gap_by_ACBN0_in_eV": 1.45, "mean_U_of_the_most_electronegative_anion's_p_shell_by_ACBN0_in_eV": 3.9}, "structure": {"cell": {"a": 6.292, "c": 12.475}, "sites": [["Cd", "2a", 0, 0, 0], ["In", "2b", 0, 0, 0.5], ["In", "2c", 0, 0.5, 0.25], ["Te", "8g", 0.2236, 0.2721, 0.6376]], "relaxed_in": "r²SCAN+rVV10", "starting_structure": "a measured one from the Crystallography Open Database"}, "notes_on_the_results": {"notes": ["Hubbard U: Cd 4d 14.70, In1 4d 16.07, In2 4d 16.05 and Te 5p 3.90 eV. No other shell gets one. A state counts towards a U by its share on that shell, so the U is smaller, often by half, where the shell's band mixes with another.", "Band gap: those U's give 1.45 eV (Quantum ESPRESSO, which checks it, gives 1.47 eV). It is direct. In plain PBEsol, on the same structure, the gap is 0.83 eV."]}, "run_times": {"this_calculation": ["Octopus, PBEsol ACBN0 self-consistent DFT+U ground state with a second run without U (7 atoms, 32 k-points, 46×38×46 real-space grid): 23 min on 16 vCPUs (AMD EPYC)."]}}